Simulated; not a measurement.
{"formula": "ScNi2Sn3", "space_group": "I4/mmm", "property": "optical response and colour of a metal", "method": {"name": "r²SCAN", "program": "dft", "known_error": "In our tests on 21 metals, its reflectance near 633 nm missed the measured one by 4 percentage points in the median, but by 19 to 28 in copper, TiN and AuAl₂, and in an earlier test by 38 in VN."}, "notes": ["The spectrum is that of independent particles, without local fields or spin–orbit coupling. The free electrons' damping isn't calculated, but taken as 0.1 eV. The transitions between bands are smeared by 0.1 eV, and their lifetimes, which would smooth peaks and dips, are left out.", "A reflectance is a flat surface's at normal incidence, and the colour is that of its mirror reflection in daylight. They and ε are means over polarisations. The film is free-standing and has that mean ε, and the sunlight is AM1.5G. The sphere is far smaller than the wavelength, and a value for a range is a mean over photon energy.", "The lowest plasmon is taken as the first energy at which ε₁ rises through zero with an ε₂ under 2, or under 5 if that zero is sharp. The strongest peak of energy loss can lie far higher. Over 8 eV ε₁ often grazes zero, so the plasmon can be many eV wide, and another zero could have counted. Its energy hasn't been tested against measurement.", "The remaining notes are on the crystal's structure and ground state.", "r²SCAN puts grey tin, the reference for Sn, about 0.1 eV per atom too far below white tin, the metal (against the real difference in Mehl et al., arXiv:2010.07168). So a metal's formation energy can be about 0.1 eV too high for each Sn atom, as our fit to measured intermetallics also finds, with a wide scatter. That changes its energy above the hull only where elemental Sn is a competing phase."], "structure": {"cell": {"a": 4.338, "c": 25.363}, "sites": [["Sc", "4e", 0, 0, 0.1657], ["Ni", "4d", 0, 0.5, 0.25], ["Ni", "4e", 0, 0, 0.3961], ["Sn", "4e", 0, 0, 0.3008], ["Sn", "8g", 0, 0.5, 0.0576]], "relaxed_in": "r²SCAN", "starting_structure": "a guess, made by putting other elements into a structure that a learned potential had relaxed, and scaling its cell"}, "values": {"unscreened_plasma_energy_of_free_electrons_eV": 4.21, "least_unscreened_plasma_energy_over_polarisations_eV": 3.08, "polarisation_of_plasmon_and_onset": "across c", "lowest_plasmon_eV": 14.42, "interband_onset_eV": null, "reflectance_percent": {"450 nm": 52, "550 nm": 53, "633 nm": 56, "650 nm": 57}, "permittivity_at_633_nm": {"ε1": -2.3, "ε2": 21}, "interband_ε2": {"0.5 eV": 66, "0.75 eV": 31, "1 eV": 24, "1.25 eV": 20, "1.5 eV": 23, "2 eV": 20, "3 eV": 15, "5 eV": 8.5}, "plasmonic_quality_−ε1/ε2_at_633_nm": 0.11, "colour_CIELAB": {"L*": 78, "a*": 2, "b*": 2, "C*": 3}, "sunlight_absorbed_by_an_opaque_piece_percent": 42, "daylight_through_a_10_nm_film_percent": 25, "width_of_hyperbolic_range_eV": 0.0, "absorption_of_a_small_sphere_in_water_um2_per_um3": {"400 to 700 nm": 15, "700 to 1350 nm": 5.9}, "mean_interband_ε2_from_800_to_2500_nm": 30}, "ground_state": {"method": "r²SCAN", "program": "dft", "energy_above_hull_meV_per_atom": 106, "magnetic_order": "none"}, "notes_on_the_results": {"notes": ["The free electrons' plasma energy is 4.21 eV (4.7 across c and 3.1 along c). The plasmon is given for light polarised across c, where the crystal conducts best. That polarisation's ε₁ first rises through zero at 1.25 eV, but with an ε₂ of 24 that is too damped to count as a plasmon. The lowest zero that is sharp, or has little loss, is the plasmon at 14.42 eV.", "For light polarised across c, the ε₂ of the transitions between bands is already over 1 at 0.3 eV, the lowest energy that is looked at, so no onset is given. A clear window, in which it stays under 1 just above the plasmon, is looked for only where the plasmon lies under 5 eV.", "At 633 nm, depending on the polarisation, it reflects 58% across c and 53% along c, a contrast of 5 points.", "The absorption of a small sphere of it in water has no strong, clear peak between 0.5 and 5 eV, but rises to 63 μm² per μm³ by 5 eV. The sphere's plasmon needs ε₁ near −3.5 and a small ε₂.", "From 2.79 eV to 3.25 eV, ε₁ is negative for one polarisation and positive for another, and that is the widest of several such stretches. But to count as hyperbolic it has to be larger in size than ε₂ in both, and no such range is 0.05 eV wide. Within that stretch it comes nearest at 3.08 eV, where ε is −3.0 + 14i across c and 3.1 + 14i along c."]}, "run_times": {"this_property": ["r²SCAN single point with independent-particle optics (12 atoms, 256 k-points, 128-point k-mesh for the optics, 191 bands, k·p interpolation between the k-points): 3.1 min on 4 vCPUs (Intel Xeon)."]}}